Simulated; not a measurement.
{"molecule": "SnF(hmds)", "what": "The cross section and rate for the ionisation of (bis(trimethylsilyl)amido)fluorotin by electrons, with its polarisability, in the gas", "formula": "C6H18FNSi2Sn", "ligands": {"hmds": "bis(trimethylsilyl)amido"}, "about": "Each species is calculated as one molecule in vacuum, in its lowest form found. Molecules are chosen to fill series, and some have never been made.", "series": ["The ions of Sn(hmds)X, in the gas", "The ions of SnFX, in the gas", "The ions of SnF₂₋ₙ(hmds)ₙ, in the gas"], "method": {"structure": "The lowest form found of the neutral, a singlet, from starts that the learned potential OrbMol-v2 proposed. It was relaxed in ωB97X-D3(BJ), in PySCF.", "cross_section": "The binary-encounter-Bethe (BEB) model of Kim and Rudd (Phys. Rev. A 50, 3954), a formula with no fitted constant, on the binding and kinetic energies of Hartree–Fock orbitals from PySCF 2.15.1. Those are in def2-TZVP. The level with the largest share (82%) of the orbital that ωB97X-D3(BJ)'s ion lacks is moved to ωB97M-V's vertical ionisation energy, as is any that lies above that, and the others keep Hartree–Fock's energies, which are often too deep. The rates depend strongly on those levels, so they're rougher than the peak. It's the total over all the ions that a collision gives, but leaves out excitation followed by autoionisation. Orbitals of like energies are listed together. Atoms beyond Ne have that basis uncontracted, and SBKJC core potentials, after Huo and Kim (Chem. Phys. Lett. 319, 576). Ionisation from those cores is left out.", "on_G₀W₀'s_levels": "The same sum, on ωB97X-D3(BJ)'s orbitals in that basis, with their binding energies from PySCF's G₀W₀ (density-fitted, by analytic continuation), and with no level moved. Each estimates a band of the photoelectron spectrum, without spin–orbit coupling, though beyond about 20 eV a real band often breaks up into satellites. Levels that DFT puts deeper than 40 eV only keep DFT's energies, and are marked so. A level's make-up is Löwdin's, in the free atoms' orbitals.", "dipole_and_polarisability": "ωB97M-V without its VV10 term, in PySCF, with all electrons in x2c-TZVPPall and diffuse functions. The polarisability is the electronic part alone, from the dipole in small static fields."}, "checks_against_measurements": ["On 13 measured peak cross sections of main-group molecules (etchants, CO2 and halides of Si, Ga, Ge and Sn), BEB on Hartree–Fock's levels is off by a mean of 1.54 Å² (20.6%), and it misses the limits that were set beforehand (20% in values, 50% in their differences, and 85% of those with the right sign). Its mean signed error is -9.8%, and its largest is 3.71 Å². Its differences between related molecules are 38% off, and 10 of the 11 that are clearly not zero have the right sign. On those 13, BEB on G₀W₀'s levels is off by 22.7%, and misses the limits too. On 7 more (alcohols, oxides of nitrogen and C2H2), which are too few to judge, the two are off by 12.5% and 20.6%, or 16.1% and 19.5% with a rough value for SiMe4.", "The rates, and the cross sections away from the peak, aren't checked.", "On 240 measured photoelectron bands up to 20 eV, of 50 small closed-shell molecules with no metal (matched in order), G₀W₀ is off by a mean of 0.24 eV (1.6%) and at most 1.0 eV, which passes the limit of 3% that was set beforehand. On 58 measured first bands of closed shells, many with heavy atoms, G₀W₀ is off by a mean of 0.15 eV (1.3%) and at most 0.5 eV, which passes the limit of 3% that was set beforehand. Radicals' aren't checked.", "On 16 measured polarisabilities (of hydrides, halides, three metallocenes and OsO4), ωB97M-V is off by a mean of 0.31 Å³ (3.6%), which passes the limit of 6% that was set beforehand, as do its trends. It had no case like this one, so this counts as unchecked."], "vertical_ionisation_energy_eV": {"ωB97M-V": 8.85, "PBE0-D3(BJ)": 8.53, "r²SCAN-D4": 8.36, "B2GP-PLYP-D3(BJ)": 8.9}, "Hartree–Fock_orbitals_[binding_eV,kinetic_eV,electrons]": [[9.7, 25.5, 2], [10.2, 35.6, 2, "moved to the ionisation energy"], [11.5, 29.2, 4], [11.8, 29.1, 2], [12.6, 29.2, 2], [13.0, 33.7, 2], [13.9, 35.5, 2], [14.1, 29.1, 4], [14.4, 27.4, 4], [14.7, 35.7, 2], [14.8, 26.2, 4], [15.2, 25.5, 4], [15.6, 28.9, 4], [15.8, 48.9, 4], [16.1, 52.7, 2], [16.5, 40.0, 2], [18.1, 34.2, 4], [24.9, 33.0, 6], [25.3, 32.7, 2], [26.1, 30.2, 4], [29.7, 43.2, 2], [40.4, 104.1, 2], [304.6, 435.9, 12], [422.2, 601.9, 2], [713.3, 1013.4, 2]], "BEB_cross_section_Å²": {"10 eV": 0.239, "12 eV": 1.02, "15 eV": 3.38, "20 eV": 10.1, "30 eV": 19.7, "50 eV": 27.6, "70 eV": 29.3, "100 eV": 28.4, "200 eV": 22.4, "500 eV": 13.1, "1000 eV": 7.9}, "its_peak": {"eV": 74, "Å²": 29.3}, "BEB_rate_coefficient_for_Maxwellian_electrons_m³_per_s": {"kT = 2 eV": {"value": 6.4e-16, "with_the_methods'_highest_and_lowest_ionisation_energies": [6.3e-16, 7.3e-16]}, "kT = 3 eV": {"value": 5.3e-15, "with_the_methods'_highest_and_lowest_ionisation_energies": [5.2e-15, 5.7e-15]}, "kT = 5 eV": {"value": 3.6e-14, "with_the_methods'_highest_and_lowest_ionisation_energies": [3.6e-14, 3.7e-14]}, "kT = 10 eV": {"value": 2e-13, "with_the_methods'_highest_and_lowest_ionisation_energies": [2e-13, 2e-13]}}, "on_G₀W₀'s_levels": {"G₀W₀_levels_[binding_eV,kinetic_eV,electrons,make-up]": [[9.3, 34.4, 4, "36% N 2p, 22% C 2p"], [10.7, 30.2, 4, "65% C 2p"], [11.0, 30.8, 2, "55% C 2p"], [11.6, 30.6, 2, "42% C 2p, 25% N 2p"], [11.8, 35.7, 2, "36% C 2p, 36% N 2p"], [12.8, 55.3, 4, "47% F 2p, 24% C 2p"], [13.0, 50.0, 2, "38% F 2p, 31% C 2p"], [13.4, 35.4, 2, "49% C 2p, 33% H 1s"], [13.5, 30.1, 4, "55% C 2p, 36% H 1s"], [13.8, 33.6, 4, "49% C 2p, 32% H 1s"], [14.1, 28.8, 4, "55% C 2p, 32% H 1s"], [14.3, 27.5, 4, "54% C 2p, 30% H 1s"], [14.6, 24.2, 2, "57% C 2p, 33% H 1s"], [14.7, 29.3, 4, "49% C 2p, 25% H 1s"], [15.0, 28.5, 2, "51% C 2p"], [16.1, 29.6, 2, "28% N 2p, 27% Sn 5s"], [16.3, 26.2, 2, "31% N 2p, 29% C 2p"], [21.9, 33.8, 6, "51% C 2s, 37% H 1s"], [22.3, 32.9, 4, "48% C 2s, 34% H 1s"], [22.9, 29.7, 2, "47% C 2s, 31% H 1s"], [24.8, 42.0, 2, "55% N 2s"], [34.2, 104.6, 2, "91% F 2s"], [278.8, 435.5, 12, "99% C 1s", "DFT's"], [391.1, 601.4, 2, "100% N 1s", "DFT's"], [671.8, 1012.9, 2, "100% F 1s", "DFT's"]], "BEB_cross_section_Å²": {"10 eV": 0.207, "12 eV": 1.29, "15 eV": 4.71, "20 eV": 12.6, "30 eV": 23.4, "50 eV": 31.7, "70 eV": 33.1, "100 eV": 31.9, "200 eV": 24.9, "500 eV": 14.4, "1000 eV": 8.7}, "its_peak": {"eV": 70, "Å²": 33.1}, "BEB_rate_coefficient_for_Maxwellian_electrons_m³_per_s": {"kT = 2 eV": 8e-16, "kT = 3 eV": 6.7e-15, "kT = 5 eV": 4.5e-14, "kT = 10 eV": 2.3e-13}, "agreement": "Its first level, at 9.23 eV, is 4% above ωB97M-V's vertical ionisation energy. Its peak is 13% above that on Hartree–Fock's levels, and its rate at kT = 3 eV is 27% above theirs."}, "in_ωB97M-V": {"dipole_moment_D": 2.65, "mean_polarisability_Å³": 24.9}, "atoms_in_ωB97X-D3(BJ)_Å": "Sn 0.000 0.000 0.000; F 0.252 -1.911 0.382; C 3.060 -2.349 -1.351; Si 3.163 -0.782 -0.340; C 4.829 0.027 -0.653; C 3.105 -1.168 1.491; N 1.854 0.301 -0.757; Si 1.995 1.545 -1.957; C 3.096 2.962 -1.423; C 0.292 2.282 -2.279; C 2.604 0.839 -3.581; H 3.115 -2.126 -2.428; H 3.886 -3.035 -1.104; H 2.109 -2.864 -1.150; H 4.979 0.905 -0.006; H 5.616 -0.705 -0.406; H 4.983 0.335 -1.697; H 3.145 -0.241 2.087; H 3.978 -1.779 1.774; H 2.200 -1.730 1.763; H 4.151 2.667 -1.339; H 3.033 3.783 -2.156; H 2.775 3.357 -0.445; H -0.138 2.779 -1.394; H 0.388 3.049 -3.065; H -0.439 1.541 -2.644; H 3.602 0.385 -3.492; H 1.914 0.060 -3.944; H 2.661 1.627 -4.349", "run_times": ["ωB97X-D3(BJ) relaxations of a neutral species, with its vibrations, and its single points in four functionals and with spin–orbit coupling, and its ions at that structure, its Hartree–Fock orbitals and its dipole in small fields, in PySCF (29 atoms): 2,373 s on 16 vCPUs (AMD EPYC).", "ωB97X-D3(BJ) single points of a neutral and its cation, with the neutral's Hartree–Fock orbitals and G0W0 levels, in PySCF (29 atoms): 583 s on 16 vCPUs (AMD EPYC)."]}